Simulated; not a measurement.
{"what": "Modifying a surface, as before an etch: OH replaced by Br, on hydroxylated wurtzite ZnO(0001), with 5.6 bridging OH per nm²", "coverage": "1 exchange in the cell, which is 0.9 per nm², or 1/12 for each (1×1) cell of the unreconstructed face", "series": "The coverage changes, through 1, 2, 4 and 6 in the cell.", "method": "Plane-wave PAW DFT in our DFT code, with a smooth cutoff centred on 570 eV, a Γ-centred 2×2 mesh, a dipole correction, and Gaussian smearing of 0.02 eV, extrapolated to zero. Slabs and gases were relaxed in r²SCAN+rVV10. RPBE, rev-vdW-DF2 and HSE06 are single points on the r²SCAN+rVV10 structures and lattice, and of those only rev-vdW-DF2 has dispersion. The cell keeps the untreated lattice, so a modified layer can be strained. Energies have no zero-point, thermal or spin–orbit terms, and none is a barrier. Each slab's energy had a search for lower electronic states, spin-polarised ones included (a lighter one in HSE06). Each gas is the lowest of a few shapes, in each functional's own lowest spin, which needn't be the measured ground state.", "starting_surface": "Zn₄₈H₁₂O₅₄, over 108.1 Å². The slab was cut from the bulk crystal, with 4 bilayers, of which the lowest 2 are held. It has one OH for every two top Zn, at places that were sought with the learned potential PET-MAD and ranked in r²SCAN+rVV10. Its back has H on half of the O, which fills its bands. The slab is undoped, so the field of the crystal's spontaneous polarisation isn't screened by carriers.", "search": "Basin hopping with short anneals, on the learned potentials PET-MAD-XS and PET-MAD-S (1.6), which have no spin, tried 6,237 structures, with the added atoms on the surface, in its bonds and beneath it. The lowest structures with other added elements were also tried here, first on a learned potential. The surface's own atoms could move, but none was added or lost beyond the exchange, which fixes only the net composition. A structure didn't count if a molecule had come off (but for a hydride that hydrogen bonds hold), if two like added atoms had bonded, if one lay among the held atoms, or if it stood over 6 Å above the starting top. DFT calculated 16 of them and relaxed 16, with PET-MAD-S choosing the optimiser's steps. The lowest in this cell needn't be the real surface's form, nor one that it can reach.", "known_errors": "This surface's values haven't been checked against measurements. On elemental metals, r²SCAN+rVV10 overbound 14 measured adatoms by a mean 12% of their bonds (0.41 eV), and RPBE erred by 5%. Against nine measured enthalpies of reactions among main-group gases, the bare electronic energies were off by a mean 2% (0.16 eV) in r²SCAN+rVV10, 8% in RPBE, 5% in rev-vdW-DF2 and 2% in HSE06. Against four of tungsten's fluorides, which also lack spin–orbit coupling, r²SCAN+rVV10 overbound by a mean 7% (0.9 eV). Removal energies haven't been checked against measurements, and aren't etch rates. They can jump by several eV between coverages, with how well the hole heals. Of about 1,600 whose remaining atoms another calculation also reached, a fifth were over 10% lower with the rest in its lowest known form. RPBE's removal energies can be far below the others'. In one test each on Si, TiN and HfO₂, relaxing the slabs in RPBE at its own volume raised them by 1, 5 and 19% (up to 0.65 eV), which closed under a fifth of that difference. A second search, twice as hard and from another seed, ended over 0.05 eV a cell above or below the first in 3 of 78 plain overlayers, and in 33 of 76 rebuilt layers. Those 33 differed by a median 3% of the mean reaction energy (0.04 eV), and four by over 10%. On the same structures and one k-point, VASP differed from our DFT code by a mean 0.7% in both 173 reaction energies (0.01 eV) and 100 removal energies (0.03 eV). Lower structures can still have been missed. A rebuilt layer's shift of levels depends on the structure that its search ended in, which all the methods share. In 76 such layers a second search moved it by a mean 22% (0.24 eV) in r²SCAN+rVV10, and by up to 2 eV, with a change of sign. It moved 78 plain overlayers' shifts by a mean 4%, and seven of those by 0.05 to 0.5 eV.", "lowest_structure_in_r²SCAN+rVV10": "Back bonds broken in the cell, besides those of the atoms that were exchanged: 2 (2 of them to the starting surface's bridging OH, NHₓ or F). Added atoms that lie beneath a neighbour: 0. New bonds among the surface's own atoms: 2 Zn–O.", "reaction_energies_eV (negative is downhill)": [{"reaction": "OH(surface) + HBr(g) → Br(surface) + H₂O(g)", "mean_from_the_starting_surface": {"r²SCAN+rVV10": -1.45, "RPBE": -1.34, "rev-vdW-DF2": -1.36, "HSE06": -1.47}, "methods_on_its_sign": "they agree"}, {"reaction": "OH(surface) + 1/2 Br₂(g) → Br(surface) + 1/2 O₂(g) + 1/2 H₂(g)", "mean_from_the_starting_surface": {"r²SCAN+rVV10": 0.51, "RPBE": 0.55, "rev-vdW-DF2": 0.62, "HSE06": 0.6}, "methods_on_its_sign": "they agree"}], "the_modified_layer": {"about": "All in r²SCAN+rVV10, as means over each group. For the surface's own atoms, two numbers are the values before and after the modification. Bonds are judged by distance. A back bond joins two of the starting surface's atoms, other than H and terminal groups, and counts as broken once it's 25% longer or another atom has gone into it. ICOHP (more negative for a stronger covalent bond, and not a bond energy) and the bond order ICOBI come from our DFT code's own, still provisional projection, and compare only between bonds of the same elements. Bader's charges are left out where their basins are in doubt. Löwdin's depend on the projection, and show only trends.", "added_atoms": [{"atoms": "1 Br, bonded to 2 Zn", "height_over_those_Å": 2.11, "Bader_charge_e": -0.66, "Löwdin_charge_e": -0.64, "Br–Zn": {"length_Å": 2.635, "ICOHP_eV": -1.15, "ICOBI": 0.21}}], "lowest_and_highest_added_atom_over_the_starting_top_Å": [-0.19, -0.19], "mean_distance_to_the_nearest_like_added_atom_Å": {"Br": 11.17}, "the_surface's_atoms": [{"atoms": "2 Zn, bonded to 1 Br of the added atoms", "rise_Å": -0.08, "Bader_charge_e": [1.31, 1.24], "change_of_Löwdin_charge_e": -0.03, "back_bonds_an_atom": {"before": 4.5, "kept": 3.0, "broken": 0.5, "lost_in_the_exchange": 1.0}, "kept_back_bonds": {"to": "O", "length_Å": [1.986, 1.958], "ICOHP_eV": [-1.95, -2.09], "ICOBI": [0.254, 0.276]}}], "broken_back_bonds_in_the_cell": 2}, "levels_eV": {"about": "The edges are the highest filled and lowest empty levels on the mesh, from the vacuum over the top face. The whole slab's are often states of its untreated back, so the upper half's take only levels with a third or more of their weight above about the starting slab's middle, and can jump by 1 eV or more as a level crosses that share. They are a thin slab's, which may be surface states, and aren't the bulk's ionisation energy or electron affinity.", "edges": {"r²SCAN+rVV10": {"before": {"whole_slab": [-4.23, -2.66], "upper_half": [-4.23, -2.66]}, "after": {"whole_slab": [-5.04, -3.42], "upper_half": [-5.04, -3.42]}}, "HSE06": {"before": {"whole_slab": [-5.0, -2.15], "upper_half": [-5.0, -2.15]}, "after": {"whole_slab": [-5.85, -2.95], "upper_half": [-5.85, -2.95]}}}, "rise_of_the_vacuum_level_over_the_held_atoms'_potential": {"r²SCAN+rVV10": 0.81, "RPBE": 0.77, "rev-vdW-DF2": 0.76, "HSE06": 0.86}}, "other_structures": {"others_that_r²SCAN+rVV10_relaxed_to_within_0.01_to_0.2_eV_a_cell": 9, "some_with_other_sites_or_bonds (which needn't be the next lowest)": [{"r²SCAN+rVV10_energy_above_this_one_eV_a_cell": 0.02, "added_atoms": "1 Br bonded to 1 Zn. Broken bonds of the surface's own: 0."}]}, "structure": {"about": "Relaxed in r²SCAN+rVV10, in Cartesian Å, and without its 78 deepest atoms.", "cell": [[11.174, 0.0, 0.0], [-5.587, 9.677, 0.0], [0.0, 0.0, 31.0]], "added": ["Br 5.14 3.71 13.47"], "others": ["H -0.41 6.33 13.68", "H 5.56 9.46 13.67", "H 2.94 7.77 13.65", "H -0.42 3.17 13.65", "H 5.27 0.35 13.61", "O -0.28 6.37 12.73", "O 2.80 7.88 12.71", "O 5.56 9.54 12.71", "O -0.31 3.15 12.70", "O 5.39 0.10 12.69", "Zn 0.84 7.98 11.71", "Zn 0.69 1.56 11.59", "Zn 0.61 4.77 11.55", "Zn 3.70 9.45 11.52", "Zn 6.37 1.45 11.42", "Zn 6.36 4.78 11.39", "Zn 6.43 8.19 11.38", "Zn -1.82 6.45 11.35", "Zn 9.30 3.10 11.33", "Zn 3.83 0.04 11.33", "Zn 3.66 3.30 11.33", "Zn 3.50 6.53 11.32", "O 7.38 6.45 11.05", "O 7.36 3.13 10.96", "O 1.77 3.18 10.94", "O 1.94 0.07 10.87", "O 1.83 9.59 10.83", "O 1.65 6.29 10.79", "O 4.53 4.95 10.72", "O 10.08 1.43 10.71", "O -0.99 8.06 10.69", "O 4.57 1.74 10.66", "O 4.66 7.95 10.63", "O -1.17 4.76 10.63"]}, "run_times": ["r²SCAN+rVV10 relaxation of the starting surface in our DFT code, with other functionals' single points (114 atoms): 723 s on 16 vCPUs (AMD EPYC).", "r²SCAN+rVV10 relaxations of a gas in our DFT code, with other functionals' single points, 5 runs (2 to 3 atoms): 29 to 800 s each on 8 vCPUs (AMD EPYC).", "r²SCAN+rVV10 relaxations with the treatment undone, in our DFT code (114 atoms): 236 s on 16 vCPUs (Intel Xeon).", "HSE06 single points in our DFT code, from r²SCAN+rVV10's states, 2 runs (113 to 114 atoms): 34 to 49 s each on one H200.", "basin hopping on the learned potentials PET-MAD-XS and PET-MAD-S (1.6), 2 runs (113 atoms): 1,213 to 1,874 s each on 16 vCPUs (AMD EPYC).", "r²SCAN+rVV10 relaxations of a coverage's candidates in our DFT code, with other functionals' single points (113 atoms): 1,748 s on 16 vCPUs (AMD EPYC).", "relaxations with a learned potential, and not DFT (113 atoms): 2 s on one shared H100.", "a look for atoms to remove, on the learned potential PET-MAD-S (1.6): 1 s on 16 vCPUs (AMD EPYC)."]}